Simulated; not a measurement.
{"fragment": "CH3CH(CH3)OH", "formula": "C3H8O", "covered_by": "Me-amd*, 4 in the cell, or 2.5 a nm²", "abbreviations": {"Me-amd": "N,N'-dimethylacetamidinate, C4H9N2"}, "face": "Rh(111)", "about": "Part of a network of reactions for the thermal atomic layer deposition of Rh on itself. The slab was cut from the crystal at rev-vdW-DF2's lattice (a = 3.811 Å), and is 6.6 Å thick, with its lowest 50% of atoms held. In rev-vdW-DF2's tests of this slab with Cl, CO and an adatom, a finer k-mesh than the energies' moved an energy of adsorption by up to 0.01 eV (0.6%), a wider cell (where the site was the same) by 0.04 eV (2.1%), and more held layers by 0.06 eV (3.0%), where the percentages are of those energies' mean size. The clean slab has no moment in rev-vdW-DF2, but r²SCAN+rVV10 has a magnetic state that is 3 meV an atom lower, which isn't used.", "method": "Plane-wave PAW DFT in our DFT code. rev-vdW-DF2 made the structures and vibrations, from starts that learned potentials proposed, and r²SCAN+rVV10, optB88-vdW and RPBE are single points on those structures. optB88-vdW is close kin to rev-vdW-DF2, so their agreement shows little. RPBE has no dispersion, so it binds large fragments too weakly, to the slab and to each other. A star marks what is adsorbed. Energies are electronic, with no zero-point energy unless they say so. PET-MAD ran with D3 dispersion. The slab is Rh100, with its lowest 50 atoms held, in a cell of 1.57 nm² by 25 Å, with a dipole correction. Its k-mesh is 2×2 shifted for structures and 3×3 for energies, which are extrapolated from a Gaussian smearing of 0.2 eV. Each energy had a search for lower electronic states. rev-vdW-DF2's also tested for a magnet, and the other methods have spin only where it found one. In a bond or a structure the slab's atoms are marked (s) and the layer's (l), and z is from the slab's highest atom under the layer alone. Atoms count as bonded within 1.22 times the sum of their covalent radii plus 0.1 Å, and hollows of different stacking aren't told apart. Wavenumbers are with the slab held still, so by the reduced mass the stretch of a bond to one of its atoms is too low, by up to about half where that atom is much the lighter. The layer is held still too, so the stretch of a heavy atom's bond to one of its light atoms can be several times too low. The layer's copies are spectators, and whatever the equation names is added to them. Every structure has that same count, which stay whole on the slab but are arranged anew, and its energy is taken against the layer alone, as its own search arranged it, which needn't be the lowest way. What is added can squeeze the spectators into the rest of a small cell, which can cost more than on a wide face at this coverage. Only a metal atom that is added, bare or in a complex, may bond to spectators, and not if one of its ligands is their like. Any other bond to one counts as another species, and so as another step. Whether such a layer would form, or last at a process's temperature, isn't tested here.", "the_layer_alone_in_rev-vdW-DF2": {"copies_by_their_bonds": {"N to 1 Rh (×2)": 4}}, "known_errors": ["Against 9 binding energies of H, O and small molecules on Ru, Rh and Ir, derived from measurements, the mean absolute error was 0.33 eV (29% of the mean size) in rev-vdW-DF2, 0.49 (43%) in r²SCAN+rVV10, 0.33 (29%) in optB88-vdW and 0.29 (25%) in RPBE. In rev-vdW-DF2, all of them were too strong. RPBE's error is mostly that of NH₃ and two alkanes, which it binds too weakly or not at all. In rev-vdW-DF2, 7 differences between them of over 0.2 eV (0.61 on average) were 25% off, and 100% had the right sign. So rev-vdW-DF2 missed our pass mark (0.2 eV and 25%, with differences under 50% off and 85% right in sign). Trends between faces are barely tested. No measured case had a halogen, a precursor or a large ligand, or was on Mo or a compound.", "That check is of clean faces. Among spectators only two values were checked, water's binding among O on Ru and CO's barrier to burning among O on Rh (with 0.44 of a layer, against the measured 0.5), and the mean absolute error was 0.18 eV (20% of the mean size) in rev-vdW-DF2, 0.33 (37%) in r²SCAN+rVV10, 0.18 (21%) in optB88-vdW and 0.27 (30%) in RPBE. These are too few for a pass.", "A lower arrangement may exist. A fragment that is no step's reactant has seldom had such a start.", "Of 161 random states and tops on covered faces, a search twice as long from another seed found one lower by over 0.1 eV for 29 (18%), by 1.12 eV at most, and only a higher one for 25. It found one for 1 of the 2 that had none.", "In 14 random cases with no spin in the narrower cells, VASP's r²SCAN+rVV10 gave the saddles' heights over their two ends within 0.008 eV of this program's on average (1.0% of their mean size), and 0.04 eV at worst."], "search": "The learned potential PET-MAD relaxed 73 starts, and then 32 changes to the lowest. Another learned potential relaxed the lowest again. DFT relaxed 4 of the proposed structures.", "reaction": "CH3CH(CH3)OH(g) → CH3CH(CH3)OH*", "its_energy_eV": {"covered": {"rev-vdW-DF2": -0.83, "r²SCAN+rVV10": -0.94, "optB88-vdW": -1.01, "RPBE": 0.37, "range": "1.38 eV, 175% of their mean size (0.18 eV without RPBE)", "signs": "differ, but only by RPBE's"}, "clean": {"rev-vdW-DF2": -0.83, "r²SCAN+rVV10": -1.03, "optB88-vdW": -0.9, "RPBE": 0.06}}, "rise_from_the_clean_face_eV": {"rev-vdW-DF2": -0.01, "r²SCAN+rVV10": 0.09, "optB88-vdW": -0.12, "RPBE": 0.31, "range": "0.43 eV, 325% of their mean size (0.21 eV without RPBE)", "signs": "differ"}, "in_rev-vdW-DF2": {"bonded": "no bond to the slab", "bonded_on_the_clean_face": "O to 1 Rh", "bonds_to_the_slab_Å": "none, and the nearest contact is 2.56 Å", "own_bonds_Å": {"C1–C5": 1.52, "C5–C7": 1.52, "C5–O11": 1.44}, "bader_charge_e": -0.08, "bader_charges_e": {"C1": 0.01, "C5": 0.5, "C7": 0.03, "O11": -1.07}, "work_function_eV": {"the_layer_alone": 3.09, "with_it": 3.27}, "wavenumbers_cm-1": "54 63 82 90 93 102 240 274 366 414 454 486 811 895 916 931 1069 1110 1138 1236 1321 1334 1342 1366 1409 1421 1433 1447 2879 2884 2932 2953 2990 2999 3011 3297", "to_the_nearest_spectators_Å": ["H4–H(l) 2.32", "O11–H(l) 2.36", "O11–H(l) 2.41"], "structure_Å": "C1 0.00 0.00 3.49; H2 -0.86 0.30 4.11; H3 -0.24 0.23 2.43; H4 0.88 0.60 3.77; C5 0.30 -1.48 3.66; H6 1.19 -1.74 3.06; C7 0.53 -1.84 5.13; H8 1.36 -1.24 5.54; H9 -0.38 -1.62 5.71; H10 0.76 -2.90 5.24; O11 -0.80 -2.30 3.23; H12 -0.82 -2.29 2.24; H(l) 2.28 2.44 3.66; H(l) -1.33 -4.60 3.19; H(l) -2.77 -0.91 3.26"}, "notes": ["Some of the clean face's values are from a cell of another width.", "CH3CH(CH3)OH* is bound differently on the clean face (O to 1 Rh), so the two faces' values are of unlike states."], "run_times": ["a search for a fragment's layers with the learned potential PET-MAD (220 atoms): 6,507 s on 16 vCPUs (AMD EPYC).", "anneals by molecular dynamics, and relaxations with a learned potential, and not DFT (160 atoms): 91 s on one shared H100.", "relaxations with a learned potential, and not DFT, 2 runs (160 to 172 atoms): 2 to 4 s each on one shared H100.", "rev-vdW-DF2 relaxation of a slab in our DFT code, 8 runs (160 to 172 atoms): 304 to 724 s each on 16 vCPUs (AMD EPYC, Intel Xeon).", "rev-vdW-DF2 single point on a slab in our DFT code, with a search for lower electronic states, 3 runs (160 to 172 atoms): 145 to 1,902 s each on 16 vCPUs (AMD EPYC, Intel Xeon).", "a search for a fragment's poses with the learned potential PET-MAD (112 atoms): 1,099 s on 16 vCPUs (AMD EPYC).", "a search for a fragment's poses among spectators with the learned potential PET-MAD (172 atoms): 985 s on 16 vCPUs (AMD EPYC).", "r²SCAN+rVV10 single point on a slab in our DFT code, with a search for lower electronic states, 2 runs (160 to 172 atoms): 426 to 1,125 s each on 16 vCPUs (AMD EPYC, Intel Xeon).", "optB88-vdW single point on a slab in our DFT code, with a search for lower electronic states, 2 runs (160 to 172 atoms): 123 to 166 s each on 16 vCPUs (AMD EPYC).", "RPBE single point on a slab in our DFT code, with a search for lower electronic states, 2 runs (160 to 172 atoms): 94 to 175 s each on 16 vCPUs (AMD EPYC).", "rev-vdW-DF2 force constants of an adsorbate by finite differences in our DFT code, 2 runs (172 atoms): 1,288 to 4,483 s each on 16 vCPUs (AMD EPYC, Intel Xeon)."]}